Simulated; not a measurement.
{"formula": "K2CaMgH6", "space_group": "Fm-3m", "property": "electric field gradients and quadrupole couplings", "method": {"name": "r²SCAN", "program": "dft", "known_error": "In our tests on 74 crystals, 83 quadrupole couplings of various elements lay typically 10% from the measured ones, and within 25% four times in five, though small ones can be far off."}, "notes": ["The gradients are for atoms at rest. Vzz is the tensor's principal value of largest size. A coupling is the size of eQVzz/h, for the isotope's tabulated quadrupole moment Q (Stone, IAEA, INDC(NDS)-0833, 2021).", "Our tests had no ²H.", "The remaining notes are on the crystal's structure and ground state.", "The gap in r²SCAN is typically 20 to 30% too narrow, by our tests."], "structure": {"cell": {"a": 8.423}, "sites": [["K", "8c", 0.25, 0.25, 0.25], ["Ca", "4a", 0, 0, 0], ["Mg", "4b", 0.5, 0.5, 0.5], ["H", "24e", 0.2645, 0, 0]], "relaxed_in": "r²SCAN", "starting_structure": "a calculated one from the Open Quantum Materials Database"}, "values": {"sites": {"K": {"Vzz_1e21_V_per_m2": 0.0}, "Ca": {"Vzz_1e21_V_per_m2": 0.0}, "Mg": {"Vzz_1e21_V_per_m2": 0.0}, "H": {"Vzz_1e21_V_per_m2": 0.51, "asymmetry": 0.0, "Vzz_axis": "along ⟨100⟩ (towards a neighbouring Mg)", "isotope": "2H", "quadrupole_coupling_size_MHz": 0.035, "highest_NQR_line_MHz": 0.026}}}, "ground_state": {"method": "r²SCAN", "program": "dft", "energy_above_hull_meV_per_atom": 32, "magnetic_order": "none"}, "notes_on_the_results": {"notes": ["Among the atoms of H, Vzz lies along 3 different directions."]}, "run_times": {"this_property": ["r²SCAN single point with electric field gradients (10 atoms, 7×7×7 k-mesh): 4 s on 4 vCPUs (Intel Xeon)."]}}